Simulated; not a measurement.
{"subject": "A step of wet etching: the Si–O bond of SiH₂(SiH₃)–OH, attacked in water by HF with H₃O⁺, with 3 further water molecules", "context": "The cluster is a free molecule that stands for one site of silicon, with no lattice to hold it. The etchant is met in acidified HF. Clusters and etchants are crossed systematically, so this needn't be a workable etch, and one step's rate isn't a film's etch rate.", "cluster_smiles": "[SiH3][SiH2:1][OH:2]", "etchant_smiles": "[FH:3].[OH3+]", "numbered_atoms": "1 is the centre, 2 leaves it, and 3 or an atom like it attacks. Protons on N, O, S and halogens are free to move, so the names are of the starting forms.", "total_charge": 1, "method": {"search": "A learned potential (OrbMol-v2), with a correction for the solvent that we fitted to DFT, searched at random for the complexes, intermediates and saddles, with protons passing directly or by way of the other molecules. It kept only paths on which the named etchant breaks the named bond, though a water may bind the centre too, and which leave the cluster's other bonds whole. So an attack by another of the molecules, on another bond or on a capping group may be faster. Most of that search ran on a quicker network that we taught to copy the potential, which then refined the lowest. All structures are closed shells, so no path by way of radicals, or of the solid's own electrons and holes, was searched.", "structures_and_vibrations": "B3LYP-D4 in PySCF, in a C-PCM continuum of water with SMD's radii (but at least 2 Å for metals), then converged the lowest candidates, followed each saddle downhill to both its ends by relaxations in short steps, and gave the vibrations, by differences of its forces. Its basis is def2-SVP on H to F, and def2-TZVP on heavier atoms without the main groups' f functions, with diffuse functions on N, chalcogens and halogens. Every structure, vibration and energy here is from DFT or beyond. ", "energies": "Final energies are single points by PySCF, in the def2-TZVPD basis with density fitting, in SMD's continuum of water at 25 °C, with SMD18's radii for Br and I and at least 2 Å for each metal. Elements past Kr have def2's scalar-relativistic core potentials, and there is no other relativity, no spin–orbit coupling and no counterpoise correction. The second continuum is C-PCM, with 1.2 times the van der Waals radii (1.32 Å for H, and at least 2.4 Å for metals) and no surface tensions. The values in a vacuum are on the same structures. There most ions with two or more negative charges don't bind their last electrons, which only the basis holds in. CCSD(T) is a composite estimate of its basis limit in a vacuum, with ωB97M-V's solvation energy added: Hartree–Fock in quadruple zeta, MP2's correlation extrapolated from triple and quadruple zeta (both by PySCF), and Psi4's DLPNO-CCSD(T) less its local MP2 in triple zeta, with its normal cut-offs, but for a tight one on pairs and looser ones on triples. The bases are jun-cc-pV(n+d)Z for H, B to F and Al to Cl, cc-pwCVnZ for the d block, and aug-cc-pwCVnZ less its highest diffuse shell for the heavier p block, with core potentials from Cu on. The d block's outer cores and the heavier p block's d shells are correlated, and other cores are frozen. On 14 small reactions of ours, the local approximation was 0.014 eV (0.6% of their mean size) from canonical CCSD(T) on average, and at most 0.04 eV (3%), and bound every complex a little too weakly.", "charges_and_bond_orders": "Charges, Wiberg's bond orders (both in intrinsic atomic orbitals) and frontier levels are ωB97M-V's in SMD. Atoms are numbered by their lines in that point's own structure, and angles are in degrees.", "free_energies": "A free energy adds to each method's energy the zero-point and thermal terms of a rigid rotor and harmonic oscillator, with Grimme's free-rotor entropy for soft modes, at 1 mol/L. Each state is the lowest arrangement that was found for it, with no symmetry number or entropy of conformers, so values are for one bond. Changes of conformer and of hydrogen bonds, the moves of protons away from an intermediate's centre or within the reactants' and products' complexes, and a metal's uptake of water are all taken to be fast.", "barriers_and_rates": "The barrier is the largest rise in free energy along the path, from the separate reactants, their complex, or any intermediate that is reached before that rise's top. B3LYP-D4, with estimated thermal terms, judges which minima off the path are so reached. But where such a minimum seemed deep enough to raise the barrier, and its way in lay within about 30 kJ/mol of that top, ωB97M-V at 25 °C settles it for all methods. Every method's barrier is along the path that is lowest by ωB97M-V, which needn't be its own lowest. Rates are Eyring's, with no tunnelling or recrossing. The continuum is that of pure water at 25 °C at every temperature, which is a rough stand-in for a hot or concentrated bath, and its own entropy is counted in the energy. Bringing molecules together costs a gas's entropy here, so a barrier from the separate reactants probably grows too fast with temperature, by roughly 15 kJ/mol in 100 K, and these rates give no reliable activation energy."}, "known_errors": "These calculations missed their check against measurements, in every method. On 31 measured rates of molecules in water, ωB97M-V's barriers are 13 kJ/mol (17%) off on average, which is over a hundredfold in rate. It orders 49 of 53 clearly different pairs of molecules' rates rightly, but its differences are about as far off as the measured ones are large. Against 19 etch rates of Si, Ge and their compounds, each taken as one site's barrier, it's 27 kJ/mol (30%) off, and orders only 16 of 21 clear pairs rightly, so it doesn't predict selectivities. Its 22 activation energies are 30 kJ/mol (51%) too low on average. No molecule tested an oxidation, fluoride's attack on Si, or any bond of Si or Ge but Si–O, and nothing tested HfO₂, ZrO₂, a low-k film or any III–V compound but AlN. For Si–O bonds, ωB97M-V's barriers are 13 kJ/mol (19%) too high on average for four methylsiloxanes with H₃O⁺ and OH⁻, but 30 (30%) too low against six etch rates of silica. In our own tests, three new searches in place of the one, with an earlier and less thorough way of following them up, moved 102 barriers by 4 kJ/mol (6%) on average, 13 of them by over 10, and by at most 26. Converging and vibrating the structures again in a triple-zeta basis on every atom moved 21 smaller cases' barriers by 1.2 kJ/mol (1.4%) on average, and by at most 4. The forces leave out the grid's response. Adding it, on a finer grid, moved 34 structures' free energies by 0.3 kJ/mol on average (0.4% of a typical barrier), and by at most 3.", "separate_reactants": {"about": "The zero of every level is the cluster alone at 1 mol/L, and the etchant together with its waters at 1 mol/L, each in the continuum. That leaves out the coming together of HF and H₃O⁺ from a dilute bath, whose free energy is +21 kJ/mol by ωB97M-V at 1 mol/L, from three waters round each.", "cluster": {"centre": "Si2", "centre's_charge": 0.87, "centre's_neighbours": [{"atoms": "Si2–O1", "group": "OH, which leaves", "length_ang": 1.669, "bond_order": 0.75, "charge": -0.92, "hydrogen_bonds_accepted": 0}, {"atoms": "Si2–Si3", "group": "SiH₃", "length_ang": 2.346, "bond_order": 0.99, "charge": 0.37, "angle_from_the_leaving_atom": 106}, {"atoms": "Si2–H5", "group": "H", "length_ang": 1.489, "bond_order": 0.91, "charge": -0.18, "angle_from_the_leaving_atom": 110}, {"atoms": "Si2–H6", "group": "H", "length_ang": 1.489, "bond_order": 0.9, "charge": -0.18, "angle_from_the_leaving_atom": 111}], "highest_filled_eV": -10.13, "lowest_empty_eV": 0.879}, "etchant_with_its_waters": {"molecules": "HF + H₃O⁺ + 3 H₂O", "highest_filled_eV": -12.274, "imaginary_modes_counted_as_real_per_cm": ["30i"]}}, "mechanism": "associative: the centre takes a new group, and the bond breaks afterwards", "lowest_path_found": [{"point": "the reactants' complex", "molecules": "Si₂H₆O + HF + H₃O⁺ + 3 H₂O", "free_energy_at_25_C_kJ_per_mol": {"ωB97M-V": 26.8, "PBE0-D3(BJ)": 23.9, "r²SCAN-D4": 24.9, "LC-ωPBE-D3(BJ)": 28.4, "CCSD(T)": 26.2, "ωB97M-V in C-PCM": 29.3}, "energy_without_thermal_terms_by_ωB97M-V_kJ_per_mol": -33.5, "centre": "Si2", "centre's_charge": 0.84, "centre's_neighbours": [{"atoms": "Si2–O3", "group": "OH, which leaves", "length_ang": 1.679, "bond_order": 0.72, "charge": -0.86, "hydrogen_bonds_accepted": 2}, {"atoms": "Si2–Si1", "group": "SiH₃", "length_ang": 2.346, "bond_order": 0.99, "charge": 0.38, "angle_from_the_leaving_atom": 106}, {"atoms": "Si2–H12", "group": "H", "length_ang": 1.486, "bond_order": 0.92, "charge": -0.16, "angle_from_the_leaving_atom": 109}, {"atoms": "Si2–H13", "group": "H", "length_ang": 1.487, "bond_order": 0.92, "charge": -0.16, "angle_from_the_leaving_atom": 110}]}, {"point": "saddle 1", "what": "Between the two ends of its descents, Si2–F4 forms, H15 moves from F4 to O6 and H24 moves from O8 to O3.", "unstable_mode_per_cm": "263i", "that_mode_mostly_changes": ["O3–H24", "O8–H24"], "free_energy_at_25_C_kJ_per_mol": {"ωB97M-V": 45.8, "PBE0-D3(BJ)": 46.8, "r²SCAN-D4": 44.5, "LC-ωPBE-D3(BJ)": 45.9, "CCSD(T)": 55.4, "ωB97M-V in C-PCM": 51.1}, "energy_without_thermal_terms_by_ωB97M-V_kJ_per_mol": -11.3, "centre": "Si2", "centre's_charge": 0.85, "centre's_neighbours": [{"atoms": "Si2–O3", "group": "OH, which leaves", "length_ang": 1.796, "bond_order": 0.53, "charge": -0.82, "hydrogen_bonds_accepted": 1}, {"atoms": "Si2–Si1", "group": "SiH₃", "length_ang": 2.348, "bond_order": 0.97, "charge": 0.34, "angle_from_the_leaving_atom": 101}, {"atoms": "Si2–F4", "group": "F", "length_ang": 2.089, "bond_order": 0.24, "charge": -0.6, "hydrogen_bonds_accepted": 1, "angle_from_the_leaving_atom": 176}, {"atoms": "Si2–H12", "group": "H", "length_ang": 1.476, "bond_order": 0.92, "charge": -0.17, "angle_from_the_leaving_atom": 93}, {"atoms": "Si2–H13", "group": "H", "length_ang": 1.478, "bond_order": 0.93, "charge": -0.16, "angle_from_the_leaving_atom": 97}], "other_changing_bonds": [{"atoms": "O3–H24", "length_ang": 1.313, "bond_order": 0.33}, {"atoms": "F4–H15", "length_ang": 1.266, "bond_order": 0.3}, {"atoms": "O6–H15", "length_ang": 1.106, "bond_order": 0.52}, {"atoms": "O8–H24", "length_ang": 1.124, "bond_order": 0.51}]}, {"point": "intermediate 1", "what": "an adduct", "molecules": "Si₂H₇OF + H₃O⁺ + 3 H₂O", "free_energy_at_25_C_kJ_per_mol": {"ωB97M-V": 10.5, "PBE0-D3(BJ)": 17.6, "r²SCAN-D4": 18.6, "LC-ωPBE-D3(BJ)": 15.7, "CCSD(T)": 14.4, "ωB97M-V in C-PCM": 14.0}, "energy_without_thermal_terms_by_ωB97M-V_kJ_per_mol": -53.9, "centre": "Si2", "centre's_charge": 0.88, "centre's_neighbours": [{"atoms": "Si2–O3", "group": "OH₂, which leaves", "length_ang": 2.307, "bond_order": 0.21, "charge": -0.74, "hydrogen_bonds_accepted": 0}, {"atoms": "Si2–Si1", "group": "SiH₃", "length_ang": 2.348, "bond_order": 0.98, "charge": 0.35, "angle_from_the_leaving_atom": 84}, {"atoms": "Si2–F4", "group": "F", "length_ang": 1.707, "bond_order": 0.49, "charge": -0.61, "hydrogen_bonds_accepted": 1, "angle_from_the_leaving_atom": 175}, {"atoms": "Si2–H12", "group": "H", "length_ang": 1.475, "bond_order": 0.92, "charge": -0.17, "angle_from_the_leaving_atom": 78}, {"atoms": "Si2–H13", "group": "H", "length_ang": 1.476, "bond_order": 0.93, "charge": -0.15, "angle_from_the_leaving_atom": 80}]}, {"point": "held point 1", "what": "No lower saddle was found for this part, in which Si2–O3 breaks. In its place this is the structure relaxed with Si2–O3 held apart, from which DFT falls to the bonded side when it's let go.", "force_left_on_that_bond_eV_per_ang": 0.05, "free_energy_at_25_C_kJ_per_mol": {"ωB97M-V": 12.0, "PBE0-D3(BJ)": 20.0, "r²SCAN-D4": 21.8, "LC-ωPBE-D3(BJ)": 17.6, "CCSD(T)": 9.8, "ωB97M-V in C-PCM": 16.8}, "energy_without_thermal_terms_by_ωB97M-V_kJ_per_mol": -43.3, "centre": "Si2", "centre's_charge": 0.9, "centre's_neighbours": [{"atoms": "Si2–O3", "group": "OH₂, which leaves", "length_ang": 3.368, "bond_order": 0, "charge": -0.81, "hydrogen_bonds_accepted": 0}, {"atoms": "Si2–Si1", "group": "SiH₃", "length_ang": 2.352, "bond_order": 0.98, "charge": 0.36, "angle_from_the_leaving_atom": 68}, {"atoms": "Si2–F4", "group": "F", "length_ang": 1.656, "bond_order": 0.58, "charge": -0.59, "hydrogen_bonds_accepted": 1, "angle_from_the_leaving_atom": 156}, {"atoms": "Si2–H12", "group": "H", "length_ang": 1.477, "bond_order": 0.93, "charge": -0.15, "angle_from_the_leaving_atom": 61}, {"atoms": "Si2–H13", "group": "H", "length_ang": 1.482, "bond_order": 0.93, "charge": -0.14, "angle_from_the_leaving_atom": 98}], "other_imaginary_modes_counted_as_real_per_cm": ["39i"]}, {"point": "the products' complex", "molecules": "Si₂H₅F + H₃O⁺ + 4 H₂O", "free_energy_at_25_C_kJ_per_mol": {"ωB97M-V": -0.4, "PBE0-D3(BJ)": 6.6, "r²SCAN-D4": 7.5, "LC-ωPBE-D3(BJ)": 5.6, "CCSD(T)": -1.1, "ωB97M-V in C-PCM": -2.3}, "energy_without_thermal_terms_by_ωB97M-V_kJ_per_mol": -58.5, "centre": "Si2", "centre's_charge": 0.9, "centre's_neighbours": [{"atoms": "Si2–O3", "group": "OH₂, which leaves", "length_ang": 2.685, "bond_order": 0.1, "charge": -0.7, "hydrogen_bonds_accepted": 1}, {"atoms": "Si2–Si1", "group": "SiH₃", "length_ang": 2.349, "bond_order": 0.98, "charge": 0.36}, {"atoms": "Si2–F4", "group": "F", "length_ang": 1.657, "bond_order": 0.57, "charge": -0.62, "hydrogen_bonds_accepted": 0}, {"atoms": "Si2–H12", "group": "H", "length_ang": 1.478, "bond_order": 0.92, "charge": -0.17}, {"atoms": "Si2–H13", "group": "H", "length_ang": 1.478, "bond_order": 0.92, "charge": -0.16}]}], "barrier": {"at_25_C_kJ_per_mol": {"ωB97M-V": 45.8, "PBE0-D3(BJ)": 46.8, "r²SCAN-D4": 44.5, "LC-ωPBE-D3(BJ)": 45.9, "CCSD(T)": 55.4, "ωB97M-V in C-PCM": 51.1}, "range_over_the_methods_kJ_per_mol": 10.9, "that_range_as_percent_of_ωB97M-V's_barrier": 24, "by_ωB97M-V_it_runs": "from the separate reactants to saddle 1", "its_parts_by_ωB97M-V_kJ_per_mol": {"energy_in_a_vacuum": -17.8, "the_continuum": 6.5, "zero_point_energy": 6.9, "thermal_enthalpy": 0.2, "minus_T_times_entropy": 49.9}, "the_same_rise_by_the_structures'_B3LYP-D4_kJ_per_mol": 50.5}, "rates": [{"celsius": 25, "barrier_by_ωB97M-V_kJ_per_mol": 45.8, "log10_of_the_rate_per_second_with_1_mol_per_L_of_etchant_with_its_parts_together": {"ωB97M-V": 4.8, "PBE0-D3(BJ)": 4.6, "r²SCAN-D4": 5.0, "LC-ωPBE-D3(BJ)": 4.8, "CCSD(T)": 3.1, "ωB97M-V in C-PCM": 3.8}}, {"celsius": 80, "barrier_by_ωB97M-V_kJ_per_mol": 55.5, "log10_of_the_rate_per_second_with_1_mol_per_L_of_etchant_with_its_parts_together": {"ωB97M-V": 4.7, "PBE0-D3(BJ)": 4.5, "r²SCAN-D4": 4.8, "LC-ωPBE-D3(BJ)": 4.6, "CCSD(T)": 3.2, "ωB97M-V in C-PCM": 3.9}}], "another_path": {"mechanism": "direct: no adduct of the new group was found to lie on the path", "points": ["the reactants' complex", {"point": "saddle 2", "what": "Between the two ends of its descents, Si2–F4 forms, Si2–O3 breaks, H15 moves from F4 to O7, H16 moves from O6 to O3 and H22 moves from O7 to O5.", "unstable_mode_per_cm": "286i", "that_mode_mostly_changes": ["O3–H16", "O6–H16"], "free_energy_at_25_C_kJ_per_mol": {"ωB97M-V": 50.4, "PBE0-D3(BJ)": 56.9, "r²SCAN-D4": 55.1, "LC-ωPBE-D3(BJ)": 52.0, "CCSD(T)": 54.6, "ωB97M-V in C-PCM": 53.0}, "energy_without_thermal_terms_by_ωB97M-V_kJ_per_mol": 8.6, "centre": "Si2", "centre's_charge": 0.8, "centre's_neighbours": [{"atoms": "Si2–O3", "group": "OH, which leaves", "length_ang": 1.756, "bond_order": 0.58, "charge": -0.76, "hydrogen_bonds_accepted": 1}, {"atoms": "Si2–Si1", "group": "SiH₃", "length_ang": 2.346, "bond_order": 0.99, "charge": 0.39, "angle_from_the_leaving_atom": 105}, {"atoms": "Si2–F4", "group": "FH", "length_ang": 2.538, "bond_order": 0.1, "charge": -0.56, "hydrogen_bonds_accepted": 0, "angle_from_the_leaving_atom": 173}, {"atoms": "Si2–H12", "group": "H", "length_ang": 1.471, "bond_order": 0.94, "charge": -0.14, "angle_from_the_leaving_atom": 98}, {"atoms": "Si2–H13", "group": "H", "length_ang": 1.478, "bond_order": 0.93, "charge": -0.14, "angle_from_the_leaving_atom": 105}], "other_changing_bonds": [{"atoms": "O3–H16", "length_ang": 1.21, "bond_order": 0.41}, {"atoms": "F4–H15", "length_ang": 1.044, "bond_order": 0.51}, {"atoms": "O6–H16", "length_ang": 1.199, "bond_order": 0.42}, {"atoms": "O7–H15", "length_ang": 1.347, "bond_order": 0.3}]}, "the products' complex"], "barrier_at_25_C_kJ_per_mol": {"ωB97M-V": 50.4, "PBE0-D3(BJ)": 56.9, "r²SCAN-D4": 55.1, "LC-ωPBE-D3(BJ)": 52.0, "CCSD(T)": 54.6, "ωB97M-V in C-PCM": 53.0}}, "net_reaction": {"about": "That bond's reaction with the neutral reagent, between separate molecules in the continuum with no explicit water, each at 1 mol/L but for water, which is pure. Against eight measured equilibria, ωB97M-V's net reactions are 28 kJ/mol (109%) too favourable for the four in which HF replaces a borate's OH, and 6 (47%) off on average for the rest. Against the NBS tables (Wagman et al., J. Phys. Chem. Ref. Data 11, Suppl. 2, 1982), ωB97M-V in SMD hydrates a lone HF 14 kJ/mol (43%) too weakly, and a water 4 kJ/mol (16%) too strongly, which by itself makes the side with HF too high.", "smiles": "F + O[SiH2][SiH3] >> F[SiH2][SiH3] + O", "free_energy_at_25_C_kJ_per_mol": {"ωB97M-V": -32.1, "PBE0-D3(BJ)": -30.2, "r²SCAN-D4": -33.4, "LC-ωPBE-D3(BJ)": -30.9, "CCSD(T)": -31.8, "ωB97M-V in C-PCM": -29.2}, "energy_without_thermal_terms_by_ωB97M-V_kJ_per_mol": -41.1}, "other_saddles_or_held_points": {"about": "These are the structures' own B3LYP-D4 energies, with no thermal terms, above the reactants' complex. None is on the paths above.", "list": [{"between": ["intermediate 1", "an adduct"], "is_a_saddle": true, "energy_kJ_per_mol": 53.7, "changing_bonds_ang": ["O–H 1.18", "O–H 1.24"]}]}, "starts_in_the_search": 9350, "series": ["Si–OH, with H or SiH₃ on the centre, in which what changes is the number of SiH₃ groups on the centre", "SiH₂(SiH₃)–OH with each etchant"], "structures_ang": {"the separate cluster": ["O 1.200 1.192 0.939", "Si -0.329 0.684 0.506", "Si -0.036 -1.177 -0.893", "H 1.281 1.957 1.530", "H -1.120 0.325 1.715", "H -1.060 1.772 -0.199", "H 0.677 -2.265 -0.173", "H -1.366 -1.682 -1.326", "H 0.752 -0.807 -2.098"], "the reactants' complex": ["Si -3.362 -1.188 -0.125", "Si -1.295 -1.686 -1.115", "O -0.193 -0.606 -0.452", "F 1.407 3.055 0.425", "O 0.572 -0.325 2.213", "O -0.661 2.058 -0.209", "O 2.474 -0.556 -1.006", "O 2.549 0.872 1.191", "H -3.261 -1.308 1.353", "H -4.394 -2.137 -0.619", "H -3.776 0.198 -0.467", "H -0.862 -3.077 -0.818", "H -1.332 -1.520 -2.591", "H 0.755 -0.649 -0.739", "H -0.984 2.390 -1.063", "H 2.199 1.774 0.923", "H 0.106 -0.491 1.362", "H -0.012 0.259 2.723", "H 0.484 2.638 0.121", "H -0.517 1.082 -0.328", "H 2.754 -0.126 -1.831", "H 2.943 -1.407 -0.983", "H 2.641 0.344 0.333", "H 1.764 0.405 1.702"], "saddle 1": ["Si 2.118 0.748 -0.090", "Si 0.344 1.129 1.399", "O -0.518 2.474 0.579", "F 1.206 -0.489 2.401", "O -1.280 -2.232 -0.138", "O 0.690 -2.633 1.526", "O -0.810 -0.357 -2.160", "O -1.678 1.956 -1.500", "H 2.112 -0.658 -0.574", "H 3.421 0.983 0.592", "H 2.064 1.642 -1.280", "H -0.837 0.246 1.350", "H 0.635 1.839 2.662", "H -0.049 3.321 0.512", "H 0.948 -1.639 1.939", "H -1.607 -3.059 -0.531", "H -2.027 -1.889 0.383", "H -1.231 -0.710 -2.959", "H 1.458 -2.975 1.034", "H -0.067 -2.513 0.858", "H -1.350 1.025 -1.799", "H -0.980 -1.027 -1.456", "H -1.424 2.590 -2.194", "H -1.138 2.230 -0.553"], "intermediate 1": ["Si -0.813 1.875 0.495", "Si -0.845 -0.121 1.731", "O -2.654 -0.624 0.391", "F 0.503 0.115 2.751", "O -1.685 -0.867 -2.155", "O 2.285 0.471 -0.924", "O 0.904 -1.510 -1.532", "O 2.932 0.449 1.519", "H -2.074 2.624 0.744", "H -0.721 1.603 -0.961", "H 0.329 2.744 0.888", "H -0.404 -1.373 1.090", "H -1.888 -0.254 2.767", "H 3.532 -0.281 1.743", "H -3.435 -0.050 0.419", "H -2.413 -0.717 -0.564", "H -1.730 -0.017 -2.624", "H -2.108 -1.508 -2.748", "H 3.091 0.455 -1.469", "H 1.691 -0.377 -1.173", "H -0.029 -1.270 -1.762", "H 0.835 -2.105 -0.768", "H 2.127 0.305 2.061", "H 2.568 0.433 0.081"], "held point 1": ["Si 0.454 -1.466 1.464", "Si 1.799 0.448 1.709", "O -1.409 1.069 2.526", "F 3.093 0.263 0.693", "O -0.323 0.423 -2.084", "O 2.117 -0.385 -1.939", "O -1.824 -1.661 -2.148", "O -1.165 1.994 -0.175", "H -0.634 -1.250 0.483", "H -0.120 -1.849 2.777", "H 1.320 -2.576 0.981", "H 1.188 1.728 1.297", "H 2.378 0.570 3.068", "H -2.111 0.404 2.582", "H -0.932 -0.402 -2.092", "H -0.608 1.025 -1.319", "H 0.646 0.115 -1.961", "H -1.414 1.358 1.591", "H 2.147 -1.355 -1.981", "H 2.620 -0.152 -1.138", "H -2.035 -1.959 -1.248", "H -2.684 -1.489 -2.566", "H -0.527 2.714 -0.033", "H -1.973 2.434 -0.488"], "the products' complex": ["Si 1.713 1.891 -2.040", "Si -0.055 0.347 -2.142", "O -0.236 1.267 0.374", "F -0.021 -0.292 -3.670", "O -2.800 -1.910 -0.602", "O 1.867 0.372 1.856", "O -1.786 -0.552 1.346", "O 0.162 -1.713 2.520", "H 2.406 1.975 -3.354", "H 1.206 3.242 -1.689", "H 2.703 1.470 -1.015", "H 0.109 -0.838 -1.273", "H -1.409 0.932 -2.045", "H -0.461 2.200 0.516", "H -1.054 -1.105 1.822", "H -3.481 -2.541 -0.317", "H 0.565 1.082 0.928", "H -2.136 -2.447 -1.065", "H 2.648 0.214 1.301", "H 2.192 0.897 2.606", "H -1.276 0.231 0.935", "H -2.175 -1.111 0.585", "H 0.441 -2.548 2.112", "H 0.878 -1.064 2.314"], "saddle 2": ["Si 1.872 0.343 1.472", "Si 1.210 -0.562 -0.588", "O 1.015 0.821 -1.654", "F 1.186 -2.564 0.971", "O -2.381 -0.454 1.094", "O -0.510 0.895 -3.517", "O -0.955 -2.494 2.033", "O -1.112 1.887 0.308", "H 2.161 1.793 1.314", "H 0.802 0.172 2.484", "H 3.106 -0.336 1.942", "H -0.155 -1.097 -0.712", "H 2.221 -1.411 -1.252", "H 1.729 1.475 -1.747", "H 0.257 -2.542 1.448", "H 0.269 0.868 -2.606", "H -1.921 0.373 0.813", "H -3.074 -0.164 1.707", "H -0.964 1.757 -3.544", "H -0.041 0.803 -4.367", "H -0.853 -2.374 2.991", "H -1.473 -1.697 1.709", "H -0.641 1.893 -0.542", "H -1.748 2.616 0.243"]}, "run_times": ["search by a learned potential (OrbMol-v2) plus a model of solvation (24 atoms): 502 s on 32 vCPUs (AMD EPYC).", "convergence of saddles, with the descents to their ends, by B3LYP-D4 in C-PCM water, in PySCF, 5 runs (24 atoms): 304 to 762 s each on 8 vCPUs (AMD EPYC).", "relaxation of the lowest candidates by B3LYP-D4 in C-PCM water, in PySCF, 3 runs (24 atoms): 279 to 381 s each on 8 vCPUs (AMD EPYC).", "vibrations by B3LYP-D4 in C-PCM water, in PySCF, 6 runs (24 atoms): 422 to 568 s each on 16 vCPUs (AMD EPYC, Intel Xeon).", "def2-TZVPD single points in PySCF, in four functionals in SMD water, and in ωB97M-V also in C-PCM and a vacuum, 13 runs (2 to 24 atoms): 11 to 553 s each on 4 vCPUs (AMD EPYC, Intel Xeon).", "search by a learned potential (OrbMol-v2) plus a model of solvation, 4 runs (2 to 9 atoms): 10 to 26 s each on 4 vCPUs (AMD EPYC).", "relaxation of the lowest candidates by B3LYP-D4 in C-PCM water, in PySCF, 5 runs (2 to 15 atoms): 12 to 165 s each on 4 vCPUs (AMD EPYC, Intel Xeon).", "vibrations by B3LYP-D4 in C-PCM water, in PySCF, 5 runs (2 to 15 atoms): 7 to 311 s each on 4 vCPUs (AMD EPYC).", "search by a learned potential (OrbMol-v2) plus a model of solvation (15 atoms): 392 s on 16 vCPUs (AMD EPYC)."]}